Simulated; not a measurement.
{"formula": "Sr4BiAs2", "space_group": "I-42d", "property": "band gap", "method": {"name": "HSE06, without phonons or spin–orbit coupling", "program": "dft", "known_error": "In our tests HSE06 closed several narrow gaps, of up to 0.3 eV, and an optical one of 0.75 eV. A zero can also be false where the real crystal has a lower symmetry."}, "caution": "The crystal's structure or ground state is in some doubt; see the notes after the results.", "values": {"band_gap_eV": 0.0, "band_gap_with_spin_orbit_eV": null}, "structure": {"cell": {"a": 9.688, "c": 9.58}, "sites": [["Sr", "16e", 0.0731, 0.1732, 0.3134], ["Bi", "4a", 0, 0, 0], ["As", "8d", 0.3734, 0.25, 0.125]], "relaxed_in": "r²SCAN+rVV10", "starting_structure": "a calculated one from the Alexandria database"}, "ground_state": {"method": "r²SCAN+rVV10", "program": "dft", "energy_above_hull_meV_per_atom": 62, "band_gap_eV": 0.0, "band_gap_with_spin_orbit_eV": 0.0, "magnetic_order": "none"}, "notes_on_the_results": {"notes": ["HSE06 with spin–orbit coupling wasn't run, since so plain a metal would have no gap with it either.", "The remaining notes are on the crystal's structure and ground state.", "Spin–orbit coupling takes the ground state's density of states at the Fermi level from 0.81 to 0.60 per eV per atom. So large a change may come from a sharp peak, and is then unreliable."]}, "run_times": {"this_property": ["HSE06 single point with band energies (14 atoms, 32 k-points, bands at 3 k-points): 29 s on 16 vCPUs (AMD EPYC)."]}}